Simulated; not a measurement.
{"material": "amorphous As₃₁Ge₂₇S₂₇Se₁₅", "family": "infrared chalcogenide glasses", "design": {"base": "Ge", "second": "S", "second_percent": 27, "third": "As", "third_percent": 31, "fourth": "Se", "fourth_percent": 15}, "nominal_atomic_percent": {"As": 31.0, "Ge": 27.0, "S": 27.0, "Se": 15.0}, "method": "One cell of this glass, which learned potentials quenched from the melt and DFT then relaxed. One cell's values scatter about the glass's. The melts were cooled under a load, which was chosen to bring six trial glasses near their measured densities. So fast a quench leaves more disorder than a real glass has, and the composition may really crystallise or unmix. VASP then calculated the cells in r²SCAN+rVV10 at one k-point, without spin. A cell counts as relaxed if no force is over 0.15 eV/Å. A learned potential proposes how the ions follow a strain or a field, and directions in which it slides are pinned. That can leave one cell's modulus a fifth too high. The moduli are Voigt's averages, an upper bound. Neighbours are counted within 0.4 Å of the sum of their covalent radii but not across four-membered rings, and their means are over the atoms. The mean bond length averages each kind of bond's median. The formation energy is from the elements' crystals and molecules, whose runs had their own cutoff and k-meshes, with no correction. The electrons' responses are plain r²SCAN's. The spectrum is of independent electrons on a finer mesh, with the empty bands raised by HSE06's shift. Tauc's line is fitted where α is 100,000 to 400,000 per cm. The index is at 1550 nm, from that spectrum alone. The index leaves out the defects' absorption, below the Tauc gap or under 0.25 eV in r²SCAN. A nearly gapless cell's index can be a fifth from the others'.", "check_against_measurements": {"summary": "Against measurements on chalcogenide films and glasses, this method's mean error, and its root-mean-square error in a change, were: density 3% low and 4% (32 cases, and 1 with no value); Young's modulus 14% low and 20% (32 cases); index 7% high and 11% (18 cases); dielectric constant κ 4% high and 24% (8 cases, and 2 with no value); Tauc gap 22% low and 29% (27 cases). Over amorphous materials of all sorts, they were 1% high and 2% for 50 bond lengths, and 1% high and 13% for 53 coordination numbers. Between like materials the Tauc gap did no better than predicting no change. There were too few cases to judge dielectric constant κ. No formation energy or thermal conductivity was compared.", "properties": {"density": {"bar": "met", "least_change_taken_as_resolved": "10%"}, "Young's modulus": {"bar": "missed, with an error in a change of 20%, against a bar of 13% and 44% for predicting no change", "least_change_taken_as_resolved": "22%"}, "refractive index": {"bar": "missed, with an error in a change of 11%, against a bar of 3.5% and 22% for predicting no change", "least_change_taken_as_resolved": "13%"}, "mean bond length": {"bar": "missed, with an error in a change of 2.7% among films, against a bar of 2% and 22% for predicting no change", "least_change_taken_as_resolved": "4%"}, "mean coordination number": {"bar": "missed, with an error in a change of 13% (15% among films), against a bar of 10% and 69% for predicting no change", "least_change_taken_as_resolved": "17%"}}, "failed": {"Tauc gap, between like materials": "an error in a change of 29%, against a bar of 9% and 24% for predicting no change"}}, "atoms_in_the_cell": {"As": 32, "Ge": 28, "S": 28, "Se": 15}, "density_g_per_cm3": 4.053, "youngs_modulus_gpa": 26.073, "mean_coordination": 2.874, "mean_bond_length_angstrom": 2.38, "formation_energy_ev_per_atom": -0.111, "static_dielectric_constant": 11.334, "refractive_index": 2.985, "tauc_gap_ev": 1.162, "bulk_modulus_gpa": 18.171, "shear_modulus_gpa": 10.34, "electronic_dielectric_constant": 8.417, "hse06_gap_between_levels_at_gamma_ev": 1.442, "failures": [], "structure_from_the_learned_potential": {"cubic_cell_side_angstrom": 13.844, "positions_angstrom": {"As": [[8.183, 0.653, 0.198], [10.58, 9.455, 0.361], [7.377, 2.897, 0.81], [0.771, 11.275, 6.245], [2.239, 5.417, 1.861], [8.878, 2.821, 2.765], [2.303, 12.209, 4.49], [2.202, 0.609, 9.476], [0.814, 6.697, 3.371], [7.424, 11.121, 0.761], [4.876, 1.572, 12.252], [13.136, 5.1, 0.326], [9.702, 10.948, 12.39], [12.399, 10.88, 5.111], [12.441, 6.397, 2.302], [1.943, 3.641, 12.084], [7.458, 4.214, 4.296], [4.677, 1.267, 9.814], [1.949, 2.928, 4.717], [6.88, 7.274, 5.075], [6.138, 13.48, 13.1], [4.288, 4.489, 12.027], [9.241, 9.861, 4.332], [12.009, 4.117, 3.327], [9.124, 4.635, 1.122], [7.065, 9.66, 5.553], [4.745, 7.665, 10.632], [10.941, 4.333, 13.277], [1.824, 3.045, 2.259], [2.541, 1.388, 13.002], [2.038, 8.864, 2.678], [13.278, 2.94, 1.577]], "Ge": [[13.502, 3.671, 5.192], [2.364, 8.718, 8.015], [5.168, 0.124, 4.843], [1.26, 0.569, 4.877], [7.211, 10.653, 10.446], [12.358, 1.827, 6.372], [9.569, 4.072, 8.268], [11.789, 12.376, 12.149], [5.227, 6.647, 6.811], [11.837, 13.121, 4.208], [12.254, 7.595, 13.351], [4.579, 3.787, 9.593], [7.937, 9.656, 7.973], [11.279, 10.35, 9.19], [11.844, 11.184, 1.467], [13.345, 4.096, 8.706], [7.41, 1.776, 9.72], [9.014, 6.912, 6.208], [13.404, 7.533, 9.802], [3.67, 9.909, 10.952], [3.522, 9.926, 13.483], [7.097, 2.188, 5.742], [4.006, 5.9, 3.472], [8.607, 9.287, 1.919], [9.301, 1.083, 11.921], [6.0, 9.217, 13.83], [4.907, 12.987, 1.373], [1.493, 2.949, 9.726]], "S": [[4.178, 12.199, 5.772], [4.922, 1.891, 6.217], [12.424, 8.721, 8.171], [1.628, 6.919, 9.118], [4.249, 0.694, 2.864], [6.082, 11.478, 2.534], [5.066, 11.496, 10.305], [11.64, 2.563, 8.422], [10.1, 9.382, 10.84], [8.918, 7.59, 8.302], [13.072, 10.183, 3.056], [12.36, 5.54, 10.095], [3.682, 6.675, 12.331], [13.499, 8.646, 11.686], [10.662, 0.691, 5.489], [13.293, 11.814, 13.73], [7.387, 0.157, 4.748], [8.533, 13.65, 10.263], [13.639, 5.225, 6.779], [10.406, 8.013, 4.854], [4.612, 8.649, 7.681], [1.881, 8.613, 0.412], [0.119, 0.365, 6.842], [8.502, 2.01, 7.547], [6.648, 8.546, 11.666], [8.876, 3.084, 11.055], [2.822, 3.99, 8.283], [1.677, 13.785, 11.521]], "Se": [[12.628, 12.137, 9.951], [4.339, 8.226, 3.074], [1.876, 10.496, 9.482], [2.876, 11.98, 0.675], [10.273, 6.475, 12.424], [10.382, 12.818, 2.349], [6.254, 5.024, 8.346], [7.182, 7.5, 1.221], [5.462, 4.139, 2.886], [1.391, 8.981, 5.878], [13.643, 0.223, 3.03], [9.955, 4.778, 5.928], [3.302, 5.779, 5.76], [9.805, 11.205, 7.573], [11.617, 0.884, 12.401]]}}, "structure_relaxed_by_dft": {"cubic_cell_side_angstrom": 13.871, "positions_angstrom": {"As": [[8.179, 0.676, 0.273], [10.63, 9.454, 0.329], [7.393, 3.0, 0.738], [0.764, 11.31, 6.284], [2.262, 5.448, 1.837], [8.846, 2.802, 2.728], [2.283, 12.258, 4.511], [2.173, 0.6, 9.554], [0.866, 6.717, 3.398], [7.464, 11.128, 0.766], [4.866, 1.618, 12.365], [13.258, 5.177, 0.332], [9.732, 10.954, 12.419], [12.422, 10.926, 5.137], [12.503, 6.428, 2.32], [1.919, 3.64, 12.12], [7.481, 4.209, 4.313], [4.666, 1.28, 9.91], [1.979, 2.935, 4.736], [6.89, 7.253, 5.075], [6.142, 13.505, 13.141], [4.246, 4.547, 12.024], [9.264, 9.835, 4.294], [12.082, 4.113, 3.287], [9.227, 4.654, 1.16], [7.074, 9.654, 5.497], [4.721, 7.706, 10.623], [11.057, 4.349, 13.332], [1.899, 3.065, 2.279], [2.52, 1.386, 13.069], [2.028, 8.896, 2.682], [13.374, 2.956, 1.566]], "Ge": [[13.546, 3.697, 5.18], [2.359, 8.723, 8.023], [5.185, 0.115, 4.87], [1.248, 0.592, 4.904], [7.24, 10.671, 10.398], [12.369, 1.868, 6.366], [9.611, 4.082, 8.264], [11.823, 12.354, 12.2], [5.246, 6.634, 6.819], [11.844, 13.159, 4.208], [12.324, 7.585, 13.354], [4.542, 3.81, 9.6], [7.936, 9.664, 7.935], [11.266, 10.36, 9.212], [11.871, 11.18, 1.477], [13.353, 4.137, 8.727], [7.427, 1.84, 9.762], [9.032, 6.889, 6.198], [13.42, 7.562, 9.807], [3.685, 9.952, 10.967], [3.522, 9.944, 13.503], [7.144, 2.179, 5.758], [4.043, 5.934, 3.45], [8.627, 9.268, 1.888], [9.292, 1.088, 12.004], [6.012, 9.262, 13.805], [4.943, 13.018, 1.389], [1.452, 2.94, 9.752]], "S": [[4.171, 12.229, 5.801], [4.958, 1.896, 6.231], [12.433, 8.746, 8.171], [1.611, 6.915, 9.116], [4.266, 0.702, 2.883], [6.121, 11.511, 2.552], [5.089, 11.539, 10.289], [11.656, 2.58, 8.434], [10.121, 9.366, 10.863], [8.904, 7.6, 8.3], [13.06, 10.159, 3.089], [12.36, 5.578, 10.123], [3.591, 6.727, 12.294], [13.539, 8.676, 11.693], [10.67, 0.706, 5.496], [13.346, 11.825, 13.778], [7.407, 0.107, 4.795], [8.481, 13.703, 10.345], [13.643, 5.245, 6.79], [10.424, 7.988, 4.827], [4.617, 8.64, 7.699], [1.898, 8.594, 0.42], [0.115, 0.407, 6.871], [8.537, 2.006, 7.578], [6.671, 8.565, 11.651], [8.921, 3.102, 11.131], [2.788, 3.93, 8.263], [1.672, 13.777, 11.59]], "Se": [[12.621, 12.151, 9.985], [4.34, 8.278, 3.09], [1.876, 10.519, 9.49], [2.901, 11.979, 0.737], [10.322, 6.476, 12.454], [10.384, 12.81, 2.352], [6.256, 5.031, 8.364], [7.159, 7.516, 1.127], [5.492, 4.141, 2.884], [1.374, 9.004, 5.893], [13.638, 0.268, 3.04], [10.012, 4.748, 5.903], [3.339, 5.761, 5.746], [9.824, 11.244, 7.583], [11.61, 0.822, 12.534]]}}, "run_times": ["melt and quench on a learned NEP in LAMMPS, and an anneal on PET-MAD-S 1.6, 6 runs (97 to 103 atoms): 891 to 1,343 s each on 4 vCPUs (AMD EPYC, Intel Xeon).", "r²SCAN+rVV10 relaxation in VASP, 6 runs (97 to 103 atoms): 368 to 1,246 s each on 16 vCPUs (AMD EPYC).", "r²SCAN response to a field in VASP, 4 runs (97 to 103 atoms): 2,167 to 4,250 s each on 16 vCPUs (AMD EPYC).", "r²SCAN+rVV10 force constants in VASP, 4 runs (97 to 103 atoms): 461 to 992 s each on 16 vCPUs (AMD EPYC, Intel Xeon).", "r²SCAN+rVV10 elastic constants in VASP, 6 runs (97 to 103 atoms): 693 to 1,404 s each on 16 vCPUs (AMD EPYC, Intel Xeon).", "HSE06 levels in VASP, 4 runs (97 to 103 atoms): 177 to 228 s each on 16 vCPUs (AMD EPYC).", "r²SCAN optical spectrum in VASP, 4 runs (97 to 103 atoms): 449 to 962 s each on 16 vCPUs (AMD EPYC)."]}